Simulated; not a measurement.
{"formula": "Ba2Pt2In3", "space_group": "C2/m", "property": "relaxed structure and formation energy", "method": {"name": "r²SCAN", "program": "our DFT code", "known_error": "On alloys and other crystals with few anions or none in our tests, it missed measured formation enthalpies by 0.05 eV per atom and volumes by 1.5% on average. Its competing phases and elements may have used any of our builds. Put on one zero, their energies agreed within 0.13 meV per atom in nine of ten, but about one magnetic run in fifty ended in another state."}, "notes": ["A learned potential took the relaxation's first steps, and DFT finished it. No distortion of lower symmetry was looked for, except any that an order of spins or orbitals brings, so the crystal may be unstable against one.", "The values with spin–orbit coupling rest on a further run, with no atom moved. All the others leave it out. In our tests on six compounds, our DFT code and VASP differed by 0.01 eV per atom on average in the coupling's effect on the formation energy.", "The hull is built from a list of measured and predicted phases of these elements, in the same method. Most of those were relaxed by a learned potential and then loosely by DFT, which in a few left the potential's cell as it was.", "In our tests the cohesive energies of 22 transition metals missed by 0.4 eV per atom on average, and a compound carries its elements' errors in proportion.", "The states at the Fermi level are averaged over about 0.1 eV.", "A label such as In1 counts that element's sites, in the structure's order.", "The formation energy is relative to bcc Ba, fcc Pt and tetragonal In.", "Our list of phases has no other structure of this formula, so none was compared."], "values": {"formation_energy_eV_per_atom": -0.746, "energy_above_hull_meV_per_atom": 53, "cohesive_energy_eV_per_atom": 3.98, "band_gap_eV": 0.0, "states_at_fermi_level_per_eV_per_atom": 0.54, "unenhanced_sommerfeld_coefficient_mJ_per_K2_per_mol_of_atoms": 1.28, "density_g_per_cm3": 8.83, "volume_Å3_per_atom": 27.11, "magnetic_order": "none", "formation_energy_with_spin_orbit_eV_per_atom": -0.726, "band_gap_with_spin_orbit_eV": 0.0, "states_at_fermi_level_with_spin_orbit_per_eV_per_atom": 0.54, "dimensions_of_bonding": 3, "is_polar": false, "nearest_neighbours_Å": {"Pt–In": 2.78, "Ba–Pt": 3.34}, "neighbours": {"Ba": "4 Pt (1 at 3.34, 2 at 3.47 and 1 at 3.59 Å), 8 In at 3.57 to 3.78 Å and 3 Ba (1 at 4.01 and 2 at 4.02 Å)", "Pt": "5 In (2 at 2.78, 1 at 2.79 and 2 at 2.86 Å), 1 Pt at 3.31 Å and 4 Ba (1 at 3.34, 2 at 3.47 and 1 at 3.59 Å)", "In1": "4 Pt at 2.78 Å, 2 In at 3.09 Å and 6 Ba (2 at 3.77 and 4 at 3.78 Å) [icosahedron]", "In2": "3 Pt (1 at 2.79 and 2 at 2.86 Å), 3 In (1 at 3.09 and 2 at 3.11 Å) and 5 Ba (2 at 3.57 and 3 at 3.72 Å)"}, "lowest_mixture_of_other_formulas": [{"formula": "BaPtIn2", "space_group": "Cmcm", "share_of_atoms": 0.571, "formation_energy_eV_per_atom": -0.779, "structure_is_from": "the Materials Project"}, {"formula": "BaPtIn", "space_group": "P2_13", "share_of_atoms": 0.429, "formation_energy_eV_per_atom": -0.826, "structure_is_from": "Alexandria"}], "energy_above_that_mixture_meV_per_atom": 53}, "structure": {"cell": {"a": 11.973, "b": 4.476, "c": 8.152, "beta": 119.68}, "sites": [["Ba", "4i", 0.3613, 0, 0.2283], ["Pt", "4i", 0.3667, 0, 0.7917], ["In", "2a", 0, 0, 0], ["In", "4i", 0.1465, 0, 0.4362]], "relaxed_in": "r²SCAN", "before_relaxation": {"source": "a calculated one from the Alexandria database", "space_group": "C2/m", "cell": {"a": 11.964, "b": 4.495, "c": 8.221, "beta": 118.78}, "sites": [["Ba", "4i", 0.3605, 0, 0.2268], ["Pt", "4i", 0.3645, 0, 0.7886], ["In", "2a", 0, 0, 0], ["In", "4i", 0.1436, 0, 0.4364]]}}, "notes_on_the_results": {"notes": ["The relaxed crystal is itself among the listed phases, one from Alexandria.", "No lower state came from starting with parallel or opposed spins."]}, "run_times": {"relaxation_and_ground_state": ["The learned potential PET-MAD, first guess at the structure, which DFT may not use (7 atoms): 12 s on 4 vCPUs (AMD EPYC).", "Our DFT code, r²SCAN single point, 9 runs (7 atoms): from 9 s (192 k-points, light settings) to 26 s (450 k-points) on 4 vCPUs (AMD EPYC), summing to 2.4 min.", "Our DFT code, r²SCAN single point, 4 runs (14 atoms, spin-polarised, light settings): from 5 s to 12 s (both of those: 96 k-points) on 16 vCPUs (AMD EPYC), summing to 39 s.", "Our DFT code, r²SCAN relaxation, 2 runs (7 atoms): 13 s (192 k-points, 6 steps) and 18 s (450 k-points, 5 steps) on 16 vCPUs (AMD EPYC).", "Our DFT code, r²SCAN single point with band energies (7 atoms, 240 k-points, bands at 347 k-points): 11 s on 16 vCPUs (AMD EPYC).", "Our DFT code, r²SCAN single point with density of states (7 atoms, 108 k-points, 864-point k-mesh for the density of states): 8 s on 16 vCPUs (AMD EPYC).", "Our DFT code, r²SCAN+SOC single point with density of states (7 atoms, 108 k-points, 864-point k-mesh for the density of states): 32 s on 16 vCPUs (AMD EPYC).", "Together these used 42 vCPU-minutes."]}}